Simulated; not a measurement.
{"formula": "KEuMnH6", "space_group": "F-43m", "property": "orbital make-up of the electronic states", "method": {"name": "r²SCAN, with Löwdin's projections of the states", "program": "our DFT code", "known_error": "In our tests on 61 crystals, our DFT code and VASP agreed within 0.05 eV on a centre and 1 point on a share nine times in ten, but another choice of orbitals often changes a share by 10 to 60% of itself, and typically moves a centre by 0.1 eV, or by 0.3 for an early metal's d and 0.7 for a metal's p."}, "notes": ["Our DFT code projects the states on free atoms' orbitals, made orthogonal by Löwdin's method, and our own script averages over energy, so counts and shares are approximate.", "A shell's centre is the mean energy of the middle 80% of its filled states, over all its element's atoms, and its marks are the means around their 10% and 90% points. Its count includes its share of the bonds, so a formally empty shell has one too.", "Energies are from the valence-band top, and states are counted down to −12 eV, or −17 for K 3p and Eu 5d. A shell may have gaps between its marks, so its centre is a mean and needn't be a level. Weight in a distant band can pull a mark far out, and the centre too.", "The shares of the highest filled and the lowest empty state are means over any states that are degenerate with them. Those within 0.3 eV can differ, since a flatter band nearby can outweigh that state.", "The rest of the states lies in shells that aren't named, such as most elements' outer s, or in no orbital, as between the atoms. Most metals' empty p shells aren't projected on, so their neighbours' counts and shares take in part of that weight.", "The d shell of Eu is wide enough to take in part of the neighbours' states, so its weight in the filled states can be too high.", "These states are calculated without spin–orbit coupling, which would split Eu 4f.", "The remaining notes are on the crystal's structure and ground state.", "r²SCAN can make the volume of a compound of divalent Eu 5% too small.", "r²SCAN puts europium's filled 4f states too high, so the real gap may be much wider than r²SCAN's.", "r²SCAN can choose the wrong magnetic order, or give one to a crystal that really has none."], "caution": "The crystal's structure or ground state is in some doubt; see the notes after the results.", "values": {"filled_shells": {"K 3p": {"electrons_per_atom": 6.0, "centre_eV": -14.18, "lower_mark_eV": -14.2, "upper_mark_eV": -14.1}, "Eu 5d": {"electrons_per_atom": 1.3, "centre_eV": -4.08, "lower_mark_eV": -6.5, "upper_mark_eV": -2.3}, "Eu 4f": {"electrons_per_atom": 6.9, "centre_eV": -0.11, "lower_mark_eV": -0.2, "upper_mark_eV": 0.0}, "Mn 3d": {"electrons_per_atom": 5.7, "centre_eV": -2.73, "lower_mark_eV": -4.6, "upper_mark_eV": -0.4}, "H 1s": {"electrons_per_atom": 1.3, "centre_eV": -4.09, "lower_mark_eV": -6.2, "upper_mark_eV": -3.3}}, "shares_within_0.3_eV_of_the_valence_band_top_percent": {"Eu 4f": 94, "Mn 3d": 4, "Eu 5d": 1}, "shares_within_0.3_eV_of_the_conduction_band_bottom_percent": {"Mn 3d": 55, "Eu 4f": 18, "Eu 5d": 14, "H 1s": 3, "the rest": 11}, "shares_of_the_highest_filled_state_percent": {"Eu 4f": 75, "Mn 3d": 21, "Eu 5d": 2, "H 1s": 1, "the rest": 1}, "shares_of_the_lowest_empty_state_percent": {"Mn 3d": 37, "Eu 4f": 37, "Eu 5d": 13, "H 1s": 1, "the rest": 12}, "other_spins_edge_below_the_valence_band_top_eV": 1.56, "other_spins_edge_above_the_conduction_band_bottom_eV": 0.54, "top_and_bottom_have_opposite_spins": false}, "structure": {"cell": {"a": 7.561}, "sites": [["K", "4a", 0, 0, 0], ["Eu", "4b", 0.5, 0.5, 0.5], ["Mn", "4c", 0.25, 0.25, 0.25], ["H", "24g", 0.0314, 0.25, 0.25]], "relaxed_in": "r²SCAN", "starting_structure": "a calculated one, made by putting other elements into a structure from the Materials Project or the Crystallography Open Database and relaxing it with the learned potential PET-OMat"}, "ground_state": {"method": "r²SCAN", "program": "our DFT code", "energy_above_hull_meV_per_atom": 31, "magnetic_order": "ferrimagnetic"}, "notes_on_the_results": {"notes": ["The highest energy at which K 3p holds most of the states is −14.13 eV, and the next band begins 6.40 eV above that.", "The remaining notes are on the crystal's structure and ground state.", "A distortion to a lower symmetry strains the crystal by up to 1.0% and shifts atoms by up to 0.03 Å, which is averaged out in the structure that is given."]}, "run_times": {"this_property": ["Our DFT code, r²SCAN single point with density of states (18 atoms, 144 k-points, 968-point k-mesh for the density of states, spin-polarised): 3.7 min on 16 vCPUs (Intel Xeon)."]}}